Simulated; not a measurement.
{"formula": "Mn3Cr2Si3O12", "space_group": "Ia-3d", "property": "effective masses", "method": {"name": "r²SCAN+U without spin–orbit coupling or phonons, as the bare bands' conductivity masses, averaged over each edge's carriers at 300 K", "program": "The DFT code and BoltzTraP2 26.3.1"}, "notes": ["The distance to the next band is the least at one k-point, among the states within 0.1 eV of the edge.", "A density-of-states mass is that of one band with both spins which would hold as many carriers.", "The moments are held in their order, which a real crystal may have lost at 300 K. Another order, even of nearly the same energy, can halve or double a heavy mass.", "These masses can depend strongly on the U, and with the same U two codes differed by a quarter in one of our tests. Real carriers in such a crystal may hop as small polarons, which are left out.", "The remaining notes are on the crystal's structure and ground state.", "In our tests on oxides, the gap in r²SCAN with a U missed measured ones by 0.5 eV on average, and was about as often too wide as too narrow.", "r²SCAN+U can choose the wrong magnetic order, or give one to a crystal that really has none."], "caution": "Some of these results are doubtful; see the notes after them.", "values": {"electron_mass_mₑ": 12, "electron_density_of_states_mass_mₑ": 14, "effective_density_of_conduction_states_at_300_K_per_cm3": 1.4e+21, "conduction_bottom_at": "Γ", "distance_to_the_next_conduction_band_of_its_spin_eV": 0.0, "distance_to_the_conduction_bottom_of_the_other_spin_eV": 0.19, "hole_mass_mₑ": 2.3, "hole_density_of_states_mass_mₑ": 2.8, "effective_density_of_valence_states_at_300_K_per_cm3": 1.2e+20, "valence_top_at": "Γ", "distance_to_the_next_valence_band_of_its_spin_eV": 0.0, "distance_to_the_valence_top_of_the_other_spin_eV": 1.69}, "structure": {"cell": {"a": 11.782}, "sites": [["Mn", "24c", 0.125, 0, 0.25], ["Cr", "16a", 0, 0, 0], ["Si", "24d", 0.375, 0, 0.25], ["O", "96h", 0.036, 0.0509, 0.6558]], "relaxed_in": "r²SCAN+U (U = 1.7 eV on Mn and 1 eV on Cr)", "starting_structure": "a calculated one from the Materials Project"}, "ground_state": {"method": "r²SCAN+U", "program": "dft", "energy_above_hull_meV_per_atom": 14, "magnetic_order": "ferromagnetic"}, "notes_on_the_results": {"notes": ["Three bands of one spin meet at the conduction bottom, to within 5 meV.", "Three bands of one spin meet at the valence top, to within 5 meV.", "HSE06 puts a band edge in another valley, so the masses may differ from these.", "HSE06 puts the conduction bottom in the other spin, so the electrons' masses may differ from these."], "on_the_method": {"known_error": "We have no test on magnets or on bands as narrow as its electrons', whose masses depend strongly on the functional and the U, and whose real carriers often hop as small polarons."}}, "run_times": {"this_property": ["r²SCAN+U single point with band energies, 15 runs (80 atoms, 4×4×4 k-mesh, spin-polarised): from 33 s (bands at 2 k-points) to 3.4 min (bands at 80 k-points) on 16 vCPUs (AMD EPYC), summing to 35 min.", "BoltzTraP2, band interpolation and Boltzmann transport (80 atoms, 31 bands, 135 irreducible k-points): 8 s on 4 vCPUs (AMD EPYC).", "Together these used 9.3 vCPU-hours."]}}